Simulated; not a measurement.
{"formula": "RbTbSe2", "space_group": "R-3m", "property": "relaxed structure and ground state", "method": {"name": "PBE0", "program": "our DFT code", "in_general": "The crystal is relaxed with density functional theory in our DFT code, a plane-wave PAW code, using PBE0, a hybrid functional with a quarter of exact exchange, with spin. DFT starts from a learned potential's guess (PET-MAD or PET-OMat) where that lies near the starting structure, and from the starting structure too where the guess goes far. A few collinear magnetic orders are tried wherever a moment survives, and the relaxation keeps the starting symmetry unless such an order lowers it. All this is at 0 K, for perfectly ordered crystals, without zero-point energy, spin–orbit coupling, a Hubbard U or long-range dispersion forces. Here r²SCAN relaxes each crystal first and searches its magnetic orders. PBE0 then relaxes it again on a coarser k-mesh, and its energy is corrected to the usual mesh by the change that r²SCAN shows between the two. In HSE06, where we tested it, that leaves an error of about 2 meV per atom in an insulator, and up to 20 in a metal. Where both functionals give a crystal no moments and a gap of over 0.15 eV, and r²SCAN shows that the coarser mesh displaces its structure, that is corrected in the same way.", "caveats": ["Holding 4f in the core can leave false steps in formation energy against La and Lu, which keep it in the valence. We haven't measured them in PBE0. A frozen 4f shell overstates the lanthanides' contraction. In our r²SCAN tests against measured cells, insulators' volumes were typically 2% too large with Pr or Nd and 1 to 2% too small with Dy to Tm, against 0.5% too large with Y, La or Lu.", "Our PAW files hold the 4f electrons of Tb in the core, as those of a trivalent ion, so its 4f moments and levels are left out unless a method treats that shell by name."]}, "notes": ["Tb is calculated as trivalent, with its 4f electrons held in the core, so their moment and levels are left out. Its PAW file is pslibrary's, regenerated by Quantum ESPRESSO 7.5's atomic code with an added f projector that was set by agreement with VASP.", "Holding 4f in the core can leave false steps in formation energy against La and Lu, which keep it in the valence. We haven't measured them in PBE0. A frozen 4f shell overstates the lanthanides' contraction. In our r²SCAN tests against measured cells, insulators' volumes were typically 2% too large with Pr or Nd and 1 to 2% too small with Dy to Tm, against 0.5% too large with Y, La or Lu."], "values": {"volume_Å3_per_atom": 30.86, "density_g_per_cm3": 5.41, "band_gap_eV": 3.4, "least_direct_gap_eV": 4.23, "magnetic_order_without_4f_moments": "none"}, "structure": {"cell": {"a": 4.234, "c": 23.852}, "sites": [["Rb", "3a", 0, 0, 0], ["Tb", "3b", 0, 0, 0.5], ["Se", "6c", 0, 0, 0.2322]], "relaxed_in": "PBE0", "starting_structure": "a measured one from the Crystallography Open Database", "before_relaxation": {"space_group": "R-3m", "cell": {"a": 4.22, "c": 23.631}, "sites": [["Rb", "3a", 0, 0, 0], ["Tb", "3b", 0, 0, 0.5], ["Se", "6c", 0, 0, 0.2327]]}}, "measured": ["Measured at 153 K: a = 4.220 Å and c = 23.631 Å (Deng et al., Inorganic Chemistry, 2002; COD 4318775). The relaxed volume is 1.6% larger. In the measured cell, the relaxed fractional coordinates put every atom within 0.02 Å of its measured place."], "notes_on_the_results": {"notes": ["Relaxed RbTbSe₂: space group R-3m, 4 atoms in the primitive cell, 30.86 Å³ per atom, 5.41 g/cm³", "Neighbours: Rb has 6 Se at 3.43 Å [RbSe₆ octahedron, angles 76 to 104°]. Tb has 6 Se at 2.90 Å [TbSe₆ octahedron, angles 86 to 94°]. Se has 3 Tb at 2.90 Å and 3 Rb at 3.43 Å.", "Formation energy: −1.981 eV per atom, from bcc Rb (space group Im-3m), hcp Tb (space group P6_3/mmc) and trigonal Se (space group P3_121).", "Magnetism: no moments. Tb's 4f moment is left out, since its 4f electrons are held in the core.", "r²SCAN had relaxed the crystal to 30.86 Å³ per atom.", "Band gap (PBE0): 3.40 eV, indirect, from Γ to the zone-boundary point k = (0, 0.5, 1). The least direct gap is 4.23 eV, at the zone-boundary point k = (0, 0.5, 1). On this structure r²SCAN's gap is 2.30 eV, and its least direct gap is 3.03 eV. Here k is in the reciprocal axes of the conventional cell."]}, "run_times": {"this_calculation": ["Our DFT code, r²SCAN single point, 4 runs (4 atoms): from 5 s (49 k-points) to 8 s (392 k-points) on 4 vCPUs (AMD EPYC), summing to 27 s.", "Our DFT code, r²SCAN relaxation (4 atoms, 100 k-points, 5 steps): 10 s on 4 vCPUs (AMD EPYC).", "Our DFT code, PBE0 relaxation (4 atoms, 49 k-points, 2 steps): 46 s on 16 vCPUs (Intel Xeon).", "Our DFT code, r²SCAN single point with band energies, 2 runs (4 atoms, 81 k-points): 5 s (bands at 8 k-points) and 7 s (bands at 50 k-points) on 4 vCPUs (AMD EPYC).", "Our DFT code, PBE0 single point with band energies (4 atoms, 81 k-points, bands at 1 k-point): 42 s on 16 vCPUs (Intel Xeon).", "Together these used 27 vCPU-minutes."]}}